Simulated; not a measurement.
{"title": "Cl₂ breaking the last Si–O back bond of (*O)SiF₃, on amorphous SiO₂ with 4.1 OH per nm² (after 2 HF), at site 3", "sort": "cleavage of the last back bond", "process": "chemical etching, by neutral molecules or atoms in a vacuum, with no ions, light or solvent", "equation": "(*O)SiF₃ + Cl₂(g) → *OCl + SiClF₃(g)", "notation": "A star marks an atom that is bound to the rest of the solid, a dot a dangling bond, and (g) one molecule or atom in the gas.", "surface": "amorphous SiO₂ with 4.1 OH per nm². On the reacting Si atom, F took the place of OH. The surface had already been through (*O)₃SiF + HF(g) → (*O)₂SiF₂ + *OH. Then came (*O)₂SiF₂ + HF(g) → (*O)SiF₃ + *OH. Each earlier step gave the lowest such product that a search found, whatever its barrier. The values are those of this slab's site 3 alone, and a glass's other sites can differ widely, even with the same formula.", "molecules": ["Cl₂, chlorine"], "series": [{"series": "A molecule breaks one of a surface atom's bonds (the proton's relay: none; the surface: amorphous SiO₂ with 4.1 OH per nm²; the site: 3; the bond: to *O (a back bond); the atom's end groups: F₃; the atom's bonds to the solid: 1; the earlier steps: 2 × HF)", "what_changes": "the etchant", "here": "Cl₂"}, {"series": "A molecule breaks one of a surface atom's bonds (the etchant: Cl₂; the proton's relay: none; the atom's end groups: F₃; the atom's bonds to the solid: 1; the earlier steps: 2 × HF; the kind of bond: one to the solid)", "what_changes": "the surface and its site", "here": "amorphous SiO₂ with 4.1 OH per nm²; site 3; (*O)SiF₃; bond to *O (a back bond)"}, {"series": "A molecule breaks one of a surface atom's bonds (the etchant: Cl₂; the proton's relay: none; the surface: amorphous SiO₂ with 4.1 OH per nm²; the site: 3; the atom's end groups at first: F; the kind of bond: one to the solid; the earlier steps' gas: HF)", "what_changes": "the number of earlier steps on that atom", "here": "2, (*O)SiF₃, bond to *O (a back bond)"}], "method": {"slab": "The slab was cut from a glass that the learned potential PET-MAD-S 1.6 quenched from the melt, and that r²SCAN+rVV10 relaxed to zero stress. Its lower part is held, and the cut bonds there are capped with H or OH. That potential chose which silanols to condense, and annealed the top, and r²SCAN+rVV10 then chose among several forms. For this record DFT relaxed all but the 34 held atoms of the slab's 104 (Si₂₉H₁₃O₅₉F₃), in a periodic cell of 12.05 by 12.04 Å at 91° (1.45 nm²) that is 27.5 Å high. The cell's sides and the held atoms' places were set beforehand, with our DFT code, another plane-wave PAW code.", "dft": "Plane-wave PAW DFT in VASP 6.6.1, with a cutoff of 500 eV, the Γ point alone, Gaussian smearing of 0.01 eV and a dipole correction. Each gas is one molecule in a box, at the same cutoff. The PAW datasets are VASP's Cl_h, F_GW_new, H_GW, O_GW_new and Si, whose projectors are applied in real space on slabs. Structures were converged on r²SCAN+rVV10's own forces, to 0.03 eV/Å unless a doubt says otherwise, by our optimiser, in which a learned potential only chooses the next point. Each energy is then a single point from a fresh start, with its total moment held at a whole number. Where a closed shell on a slab had orbitals that polarise easily, or a narrow gap, a start with opposed moments was tried too, and a triplet if that won, if the gap was narrow or, in r²SCAN+rVV10, if one atom had filled and empty levels close together. A molecule with a small gap was tried at other total moments. Other methods began from r²SCAN+rVV10's moments, and on a slab kept an open shell's total. The lowest state is given, and that search can miss a lower one. The values in HSE06-D3(BJ), rev-vdW-DF2 and RPBE are such single points on r²SCAN+rVV10's structures, and not those methods' own minima or saddles. RPBE has no dispersion term, so can put a state that dispersion binds, as it does a large adsorbed molecule, far too high. Short launches in RPBE start each run, seed its spins, and print the charges of r²SCAN+rVV10's orbitals, which they then hold still. Their energies and forces, of which VASP can warn, aren't used. HSE06's exact exchange is on VASP's coarser grid (PRECFOCK = Fast), which by an estimate puts about 1% of such cases off by 0.02 to 0.05 eV, or over 10% of a small value.", "search": "Paths were searched with the potential PET-MAD (PET-MAD-S 1.6, learned from r²SCAN without spin), with D3(BJ) added. From 1 choice of reacting atoms it relaxed 207 poses with the bonds half made, tried to climb from 27 of them to saddles, and drove the bonds from 16 other starts, and found 15 paths, repeats included. 4 of the lowest paths were then tried in DFT. The record gives one that runs downhill from the gas if there is one, and otherwise the lowest, preferring those without side reactions. Each saddle has a negative curvature in DFT, and was followed down on both sides. A lower path, or another reaction altogether, may exist. Any barrier between the gas and the path's start wasn't searched for in DFT. Beside those counts, a second search from 40 new starts, with another learned potential, offered DFT no further path. Paths that begin after some other reaction were refused. The lowest product was also sought by a second search, from new starts.", "clusters": "A value “on a cluster” is the slab's in HSE06-D3(BJ), plus the named method's less HSE06-D3(BJ)'s on H3Cl2F3OSi2, which is cut from each structure around the reacting atoms, with H on its 3 cut bonds. A gas is its own cluster. Those runs are PySCF's, all-electron and scalar-relativistic (X2C), with density fitting and no counterpoise correction. The functionals are in x2c-TZVPPall with added diffuse functions, and the VV10 and rVV10 terms are evaluated on densities that were converged without them. CCSD(T) is on restricted Hartree–Fock orbitals in x2c-TZVPPall, with a frozen core, and without the empty natural orbitals that MP2 and HSE06 hardly fill. MP2 adds those orbitals and the step to x2c-QZVPPall with diffuse functions, without extrapolating. Whatever the cluster leaves out, such as most of a molecule's binding by dispersion, stays the hybrid's. As a test of the cut, the change from r²SCAN+rVV10 to HSE06-D3(BJ) in the reaction energy differs by 0.00 eV between cluster and slab, or 0% of that value. In six steps of deposition, ωB97M-V's values on a cluster lay a mean 0.07 eV (6%) from its values on the whole slab in our DFT code, mostly binding more, and 0.19 eV (25%) for one adsorption.", "zero_point_terms": "They are harmonic, from the vibrations of 8 atoms at and around the reacting bonds, with all the others held. DFT's are from central differences of 0.03 Å, which soften the turning of an X–H, so that a free H₂'s or HF's reads up to about 200i cm⁻¹. "}, "known_errors": ["Where 17 saddles from the same search were set against experiments, mostly for small molecules on silicon and metals, r²SCAN+rVV10's energy from the gas was off by 0.38 eV on average (70% of their mean size), and too low in 16. Against seven measured activation energies of eliminations from silanes, halodisilanes and germanes in the gas, r²SCAN+rVV10 with zero-point terms was off by 0.18 eV on average (8%), and missed our mark on the changes between like reactions (0.28 eV off, or about 100% of their mean size). On those molecules ωB97M-V (7%) and CCSD(T) (5%) met our marks. The highest step of one atom's removal didn't predict the measured activation energies of eight whole etches of Si and SiO₂, and missed our mark. Three of those, all by halogens or their atoms, had a stage for which no path to a stable product was found, and the other five were off by 0.8 eV on average (about 80%). These checks, and any counts of repeated searches, are from calculations in our DFT code, another code. The quickest 26 of 28 steps that were searched afresh in both codes had the same sort of outcome, though in one a search found only a part of the path. Their r²SCAN+rVV10 barriers and other energies differed by a mean 0.018 eV (under 2%), and by at most 0.05 eV but for two reaction energies (0.13 and 0.28 eV), whose searches probably found different products. The other 2 weren't compared.", "In a random 44 steps with a whole barrier, a harder search from another seed moved that by a mean 0.04 eV (3%), and lowered no highest saddle by over 0.05 eV, but in two it found only a barrier 0.3 or 0.5 eV (5 or 48%) higher. Of eight with a partial or stray path, it lowered one by 1.05 eV (75% of those barriers' mean). Of 11 with no barrier, it gave a saddle in one. ", "Energies are electronic ones, extrapolated to no smearing, with no zero-point, thermal or entropy terms and no spin–orbit coupling. They hold for this slab and coverage, and the slab's size wasn't varied for this case.", "A surface that earlier steps prepared may not be in its lowest form. "], "doubts": ["In this step both of the molecule's halves form new bonds. A step in which one atom is taken and the rest escapes as a radical wasn't searched, and may be easier.", "This is one patch of 1.5 nm² of one glass, whose sites differ from each other and from other patches'. It has strained small rings, and hollows about 5 Å deep.", "Some of these results are doubtful; see the notes after them."], "reacting_bonds": {"mechanism_searched": "The reacting Si atom gains Cl, and the O atom from which it parts gains Cl.", "site_and_mechanism": "directly", "bonds_to_form": ["Si79–Cl105", "O80–Cl106"], "bonds_to_break": ["Cl105–Cl106", "Si79–O80"]}, "outcome": "One saddle was found on the path.", "values": [{"quantity": "barrier", "definition": "The energy of the saddle less that of the adsorbed complex. The path itself starts 0.19 eV above the latter, and no barrier between those two was calculated.", "eV": null, "withheld_because": ["The single point of the saddle, whose energy is the one used, lies 0.57 eV below the run that made its structure, so the two are probably in different electronic states."]}, {"quantity": "saddle's energy from the gas", "definition": "The energy of the saddle less that of the reactants apart. It's negative where the saddle lies below the gas's level.", "eV": null, "withheld_because": ["The single point of the saddle, whose energy is the one used, lies 0.57 eV below the run that made its structure, so the two are probably in different electronic states."]}, {"quantity": "reverse barrier", "definition": "The energy of the saddle less that of the path's end.", "eV": null, "withheld_because": ["The single point of the saddle, whose energy is the one used, lies 0.57 eV below the run that made its structure, so the two are probably in different electronic states."]}, {"quantity": "largest rise", "definition": "Each method's own largest rise from one state to a later one, between the reactants and the products, among the states that it calculated. In r²SCAN+rVV10 it's from the adsorbed complex to the saddle.", "eV": null, "withheld_because": ["The single point of the saddle, whose energy is the one used, lies 0.57 eV below the run that made its structure, so the two are probably in different electronic states."]}, {"quantity": "adsorption energy", "definition": "The energy of the adsorbed complex less that of the reactants apart. It's negative where the gas binds, before it reacts. Only places near the reacting sites were searched.", "eV": {"r²SCAN+rVV10": -0.4, "CCSD(T) on a cluster": -0.41, "HSE06-D3(BJ)": -0.43, "rev-vdW-DF2": -0.38, "RPBE": 0.23, "ωB97M-V on a cluster": -0.42}, "agreement": "The slab's 3 methods with dispersion agree on the sign, and span 0.05 eV, or 12% of r²SCAN+rVV10's value. RPBE, without dispersion, has the opposite sign to r²SCAN+rVV10.", "zero_point_term_to_add_eV": {"r²SCAN+rVV10": 0.02}}, {"quantity": "reaction energy", "definition": "The energy of the products apart less that of the reactants apart. It's negative where the step releases energy. The surface after was relaxed from this path's end, and may not be in its lowest form.", "eV": {"r²SCAN+rVV10": 1.57, "CCSD(T) on a cluster": 1.67, "HSE06-D3(BJ)": 1.6, "rev-vdW-DF2": 1.49, "RPBE": 1.24, "ωB97M-V on a cluster": 1.61}, "agreement": "The slab's 3 methods with dispersion agree on the sign, and span 0.11 eV, or 7% of r²SCAN+rVV10's value. RPBE, without dispersion, has the same sign as r²SCAN+rVV10.", "zero_point_term_to_add_eV": {"r²SCAN+rVV10": -0.02}}, {"quantity": "reaction energy to the lowest product found", "definition": "The same equation's energy, to the lowest product of a separate search over sites and conformers, which a learned potential proposed and DFT relaxed. No path to that product was calculated. This case's series take this value. Its route or site: directly. In it O80 is bonded to Si75 and Cl106; Cl106 is bonded to O80.", "eV": {"r²SCAN+rVV10": 1.32, "HSE06-D3(BJ)": 1.41, "rev-vdW-DF2": 1.28, "RPBE": 1.25}, "agreement": "The slab's 3 methods with dispersion agree on the sign, and span 0.13 eV, or 10% of r²SCAN+rVV10's value. RPBE, without dispersion, has the same sign as r²SCAN+rVV10."}, {"quantity": "reaction energy before anything leaves", "definition": "The energy of the path's end less that of the reactants apart.", "eV": {"r²SCAN+rVV10": 1.2, "CCSD(T) on a cluster": 1.32, "HSE06-D3(BJ)": 1.26, "rev-vdW-DF2": 1.2, "RPBE": 1.47, "ωB97M-V on a cluster": 1.26}, "agreement": "The slab's 3 methods with dispersion agree on the sign, and span 0.06 eV, or 5% of r²SCAN+rVV10's value. RPBE, without dispersion, has the same sign as r²SCAN+rVV10.", "zero_point_term_to_add_eV": {"r²SCAN+rVV10": 0.0}}, {"quantity": "desorption energy of what leaves", "definition": "The energy of the products apart less that of the path's end. It includes the surface's relaxation afterwards, and no barrier to it was searched for. In r²SCAN+rVV10 its surface after the step lies 0.25 eV above the lowest product found, so a better way to the gas may need up to that much less.", "eV": {"r²SCAN+rVV10": 0.37, "CCSD(T) on a cluster": 0.34, "HSE06-D3(BJ)": 0.34, "rev-vdW-DF2": 0.29, "RPBE": -0.23, "ωB97M-V on a cluster": 0.35}, "agreement": "The slab's 3 methods with dispersion agree on the sign, and span 0.08 eV, or 22% of r²SCAN+rVV10's value. RPBE, without dispersion, has the opposite sign to r²SCAN+rVV10.", "zero_point_term_to_add_eV": {"r²SCAN+rVV10": -0.02}}], "notes": ["No rate is given, since the barrier or the vibrations that were calculated don't support one.", "CCSD(T) on a cluster gave no energy for the saddle. A closed shell or a doublet on the cluster can't stand for the slab's spin.", "ωB97M-V on a cluster gave no energy for the saddle. A closed shell or a doublet on the cluster can't stand for the slab's spin."], "states": {"about": "All of these are r²SCAN+rVV10's, unless a key names another method. An atom's number is its place in the cell, and a bonded neighbour is any atom within about 1.3 times the sum of the covalent radii, which at a saddle can be a mere contact. Energies count from the surface before the step, with any arriving gas far away. An imaginary wavenumber is from DFT's curvature along a direction that the optimiser's model gave, so its size is roughly a lower limit. An atom's moment is that within its Voronoi cell. A slab's gap and edges are those of the whole thin slab at its k-points, surface states and underside included, so they aren't the material's own. Where a molecule has no bound empty level, its LUMO is a state of its box. The dipole is the whole cell's, and is positive where its positive end is on top. Bader's charges are from VASP's smooth valence density, in basins that critic2 found, and in tests lay up to 0.23 e from those of our DFT code (about 6% of Si's, and 10% of H's). ", "in_order": [{"state": "the surface before the step", "is": "a minimum", "lengths_Å": {"Si79–O80": 1.59}, "bonded_neighbours_Å": {"Si79": "F101 1.57, F100 1.57, F103 1.57, O80 1.59", "O80": "Si79 1.59, Si75 1.61"}, "bader_charges_e": {"Si79": 3.29, "O80": -1.62}, "gap_eV": {"r²SCAN+rVV10": 6.3, "HSE06-D3(BJ)": 7.42}, "band_edges_from_the_vacuum_eV": {"r²SCAN+rVV10": {"highest_filled": -8.3, "lowest_empty": -2.0}, "HSE06-D3(BJ)": {"highest_filled": -9.25, "lowest_empty": -1.83}}, "dipole_e_Å": -0.6, "angles_deg": {"Si79–O80–Si75": 149}}, {"state": "the arriving gas", "is": "a molecule of Cl₂", "lengths_Å": {"Cl105–Cl106": 1.99}, "bonded_neighbours_Å": {"Cl105": "Cl106 1.99", "Cl106": "Cl105 1.99"}, "bader_charges_e": {"Cl105": 0.0, "Cl106": 0.0}, "homo_lumo_gap_eV": {"r²SCAN+rVV10": 3.5, "HSE06-D3(BJ)": 4.8}}, {"state": "the adsorbed complex", "is": "a minimum off the path, the lowest that was found with the gas whole, which may lie at another site", "energy_eV": -0.4, "lengths_Å": {"Cl105–Cl106": 1.99, "Cl106–H95": 2.42, "Cl106–Si67": 3.79}, "bonded_neighbours_Å": {"Si67": "O76 1.61, O73 1.61, O59 1.62, O61 1.63", "H95": "O94 0.96", "Cl105": "Cl106 1.99", "Cl106": "Cl105 1.99"}, "bader_charges_e": {"Si67": 3.25, "H95": 0.67, "Cl105": 0.03, "Cl106": -0.01, "sum over the atoms from the gas": 0.02}, "gap_eV": {"r²SCAN+rVV10": 3.44, "HSE06-D3(BJ)": 4.78}, "dipole_e_Å": -0.71}, {"state": "the path's start", "is": "a minimum", "energy_eV": -0.21, "lengths_Å": {"Si79–Cl105": 4.69, "O80–Cl106": 4.3, "Cl105–Cl106": 1.99, "Si79–O80": 1.58}}, {"state": "the saddle", "is": "a saddle", "lengths_Å": {"Si79–Cl105": 2.49, "O80–Cl106": 2.12, "Cl105–Cl106": 2.7, "Si79–O80": 1.69}, "angles_deg": {"Cl106–Cl105–Si79": 74, "O80–Si79–Cl105": 79, "Cl105–Cl106–O80": 68, "Si79–O80–Cl106": 111}, "imaginary_wavenumber_per_cm": 330, "bonded_neighbours_Å": {"Si79": "F100 1.57, F101 1.58, F103 1.61, O80 1.69, Cl105 2.49", "O80": "Si79 1.69, Si75 1.70", "Cl105": "Si79 2.49", "Cl106": "none"}, "bader_charges_e": {"Si79": 3.25, "O80": -1.4, "Cl105": -0.32, "Cl106": 0.12}, "moments_muB": {"cell": 2.0, "Cl106": 1.11, "Cl105": 0.55, "O80": 0.3}, "gap_eV": {"r²SCAN+rVV10": 0.9, "HSE06-D3(BJ)": 2.19}, "dipole_e_Å": -0.11}, {"state": "the path's end", "is": "a minimum", "energy_eV": 1.2, "lengths_Å": {"Si79–Cl105": 1.99, "O80–Cl106": 1.69, "Cl105–Cl106": 3.72, "Si79–O80": 3.2}, "bonded_neighbours_Å": {"Si79": "F100 1.57, F101 1.57, F103 1.57, Cl105 1.99", "O80": "Si75 1.67, Cl106 1.69", "Cl105": "Si79 1.99", "Cl106": "O80 1.69"}, "bader_charges_e": {"Si79": 3.21, "O80": -1.04, "Cl105": -0.73, "Cl106": 0.21}, "gap_eV": {"r²SCAN+rVV10": 4.05, "HSE06-D3(BJ)": 5.53}, "dipole_e_Å": -0.11}, {"state": "the surface after the step", "is": "a minimum", "lengths_Å": {"O80–Cl106": 1.69}, "bonded_neighbours_Å": {"O80": "Si75 1.66, Cl106 1.69", "Cl106": "O80 1.69"}, "bader_charges_e": {"O80": -1.04, "Cl106": 0.21}, "gap_eV": {"r²SCAN+rVV10": 4.07, "HSE06-D3(BJ)": 5.54}, "band_edges_from_the_vacuum_eV": {"r²SCAN+rVV10": {"highest_filled": -7.19, "lowest_empty": -3.11}, "HSE06-D3(BJ)": {"highest_filled": -8.04, "lowest_empty": -2.5}}, "dipole_e_Å": -0.05}, {"state": "the leaving gas", "is": "a molecule of SiClF₃", "lengths_Å": {"Si79–Cl105": 2.0}, "bonded_neighbours_Å": {"Si79": "F100 1.57, F101 1.57, F103 1.57, Cl105 2.00", "Cl105": "Si79 2.00"}, "bader_charges_e": {"Si79": 3.22, "Cl105": -0.74}, "homo_lumo_gap_eV": {"r²SCAN+rVV10": 8.68, "HSE06-D3(BJ)": 9.22}}]}, "structures": {"about": "Positions in Å of the reacting groups and the atoms that hold them, with the vacuum along +z. The minima and saddles are r²SCAN+rVV10's. The slab is periodic in its plane, so two bonded atoms may be printed a cell apart.", "the path's start": "Si75 12.99 8.45 14.54; Si79 11.54 8.81 17.22; O80 12.39 8.20 16.04; F100 12.26 8.63 18.60; F101 10.14 8.10 17.33; F103 11.26 10.35 17.02; Cl105 11.76 4.12 17.04; Cl106 12.85 3.97 15.37", "the saddle": "Si75 13.01 8.45 14.49; Si79 11.46 9.17 17.08; O80 12.35 8.19 16.03; F100 11.94 9.24 18.56; F101 9.94 9.49 16.77; F103 12.08 10.55 16.52; Cl105 10.57 6.92 17.68; Cl106 13.17 6.54 17.06", "the path's end": "Si75 12.96 8.46 14.55; Si79 9.98 9.52 17.96; O80 12.26 8.32 16.06; F100 11.38 9.85 18.57; F101 8.89 10.25 18.81; F103 9.94 10.15 16.52; Cl105 9.62 7.56 17.98; Cl106 13.24 7.46 17.14"}, "notes_on_the_results": {"doubts": ["Another proposed path, which might be lower, came to nothing in DFT. A self-consistent calculation didn't converge.", "The total spin changes between the path's start and the saddle. The crossing between the spin states wasn't calculated, and may lie higher or slow the step.", "The total spin changes between the saddle and the path's end. The crossing between the spin states wasn't calculated, and may lie higher or slow the step."]}, "run_times": ["search for the lowest product with the learned potential PET-MAD and D3(BJ), 3 runs (102 to 106 atoms): 360 to 801 s each on 16 vCPUs (AMD EPYC, Intel Xeon).", "relaxations with the learned potential PET-MAD and D3(BJ) (104 atoms): 738 s on 8 vCPUs (AMD EPYC).", "search for the step's paths with the learned potential PET-MAD and D3(BJ) (106 atoms): 4,616 s on 16 vCPUs (AMD EPYC).", "starts for a second search with the learned potential PET-MAD and D3(BJ) (106 atoms): 601 s on 8 vCPUs (AMD EPYC).", "searches for saddles and their ends with a learned potential, and not DFT (106 atoms): 244 s on one shared H100.", "first guesses at the step's saddles with the learned potential PET-MAD and D3(BJ) (106 atoms): 447 s on 16 vCPUs (AMD EPYC).", "relaxations with a learned potential, and not DFT (101 atoms): 23 s on one shared H100.", "checks of the proposed structures with the learned potential PET-MAD and D3(BJ) (106 atoms): 44 s on 8 vCPUs (AMD EPYC).", "single points of a molecule or a capped cluster in HSE06-D3(BJ), ωB97M-V, r²SCAN+rVV10, in a triple-zeta basis, in PySCF, 6 runs (2 to 11 atoms): 11 to 84 s each on 8 vCPUs (AMD EPYC, Intel Xeon).", "CCSD(T) of a molecule or a capped cluster in a triple-zeta basis, with MP2 in a quadruple-zeta one, in PySCF, 4 runs (2 to 9 atoms): 8 to 62 s each on 8 vCPUs (AMD EPYC, Intel Xeon).", "CCSD(T) of a molecule or a capped cluster in a triple-zeta basis, with MP2 in a quadruple-zeta one, in PySCF, 2 runs (11 atoms): 313 to 329 s each on 16 vCPUs (AMD EPYC)."]}